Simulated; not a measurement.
{"formula": "AuRhS2", "space_group": "R-3m", "property": "dielectric response", "method": {"name": "r²SCAN perturbation theory, at 0 K", "program": "dft", "known_error": "In our tests against measurements, in r²SCAN, electronic permittivities over 5, in transition metals' compounds, were typically 16% too high (12 crystals), and static ones under 20 in those compounds were 13% off (10, mostly measured at room temperature)."}, "notes": ["In our tests on crystals that have gaps under 1.5 eV and no Pb or Bi, the electronic permittivity was up to 40% off.", "The indices and the reflectance, at normal incidence, hold well below the gap and above the vibrations, and the polarisability is by Clausius and Mossotti's relation. A single permittivity is a mean over directions, and the single index and the reflectance follow from the mean electronic permittivity. The principal indices are listed lowest first, and the birefringence is their spread.", "Tensors have x along a and y in the plane of a and b, and a Born tensor is that of the atom at its site's listed position, with a row for each direction of the field.", "The listed frequencies are harmonic, at Γ and transverse, with each degenerate set given once. Stability away from Γ wasn't calculated.", "The values leave out spin–orbit coupling."], "caution": "Some of these results are doubtful; see the notes after them.", "values": {"static_permittivity": 12.8, "electronic_permittivity": 12.4, "ionic_permittivity": 0.38, "refractive_index": 3.52, "principal_refractive_indices": [3.445, 3.445, 3.663], "birefringence": 0.217, "reflectance_below_the_gap": 0.311, "electronic_polarisability_Å3_per_formula_unit": 14.3, "static_permittivity_tensor": [[12.4, 0, 0], [0, 12.4, 0], [0, 0, 13.5]], "electronic_permittivity_tensor": [[11.9, 0, 0], [0, 11.9, 0], [0, 0, 13.4]], "born_charges_e": [{"site": "Au", "mean": -0.31, "tensor": [[-0.62, 0, 0], [0, -0.62, 0], [0, 0, 0.31]]}, {"site": "Rh", "mean": 0.38, "tensor": [[0.93, 0, 0], [0, 0.93, 0], [0, 0, -0.74]]}, {"site": "S", "mean": -0.03, "tensor": [[-0.15, 0, 0], [0, -0.15, 0], [0, 0, 0.22]]}], "infrared_active_frequencies_cm-1": [85, 178, 384, 411], "permittivity_that_each_adds": [0.33, 0.03, 0.02, 0.01], "other_optical_frequencies_cm-1": [300, 440], "highest_polar_longitudinal_frequency_cm-1": 412}, "structure": {"cell": {"a": 3.548, "c": 20.897}, "sites": [["Au", "3a", 0, 0, 0], ["Rh", "3b", 0, 0, 0.5], ["S", "6c", 0, 0, 0.1099]], "relaxed_in": "r²SCAN", "starting_structure": "a calculated one from the Open Quantum Materials Database"}, "ground_state": {"method": "r²SCAN", "program": "dft", "energy_above_hull_meV_per_atom": 0, "magnetic_order": "none"}, "notes_on_the_results": {"notes": ["The k-mesh may be coarse for the vibrations. It wasn't refined further, since a small error in their forces would change the static permittivity by under 4%.", "The least direct gap is only 1.38 eV in r²SCAN, whose gaps are usually too narrow, so the electronic permittivity and the figures that grow with it may be too large. In our tests r²SCAN's ε∞ was 7% above measurement in GaAs, but 29% in Cu₂O, whose band edge has d states.", "Of the 0.38 that the ions add to the mean permittivity, 0.33 comes from the vibration at 85 cm⁻¹ (kinetic energy 45% Au, 40% Rh and 14% S). The polar vibrations' mean frequency, weighted by what each adds and taken over inverse squares, is 90 cm⁻¹.", "The lowest optical vibration's kinetic energy is 45% Au, 40% Rh and 14% S, and the highest one's 100% S.", "The structure's symmetry forbids piezoelectricity.", "The remaining notes are on the crystal's structure and ground state.", "At its size, the gap in r²SCAN is typically 20 to 40% too narrow, by our tests, and can be under half the real one."]}, "run_times": {"this_property": ["r²SCAN DFPT Γ-point phonons, permittivity and Born charges with their ground state (4 atoms, 338 k-points, further k-points of its own for the field's response): 23 s on 16 vCPUs (AMD EPYC)."]}}